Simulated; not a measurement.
{"formula": "SrLa5Se6", "space_group": "C2/m", "property": "Bader charges", "method": {"name": "r²SCAN+rVV10, with Bader's analysis of the density", "program": "our DFT code", "known_error": "In our tests on over 100 crystals, our DFT code's and VASP's mean charges of an element differed by 0.01 e in the median, and by about 0.3 e at most, in perchlorates, where our DFT code's match a calculation with all the electrons."}, "notes": ["A Bader charge is not an oxidation state: in a salt it's usually smaller, and in an alloy it also counts how the atoms share the space.", "Our own script averages the atoms' charges, and gives any maximum of the density on a bond between two like atoms of a non-metal or metalloid to those atoms.", "Electrons between the atoms, as in an electride, count as an atom's unless the density has a maximum there."], "values": {"mean_charges_e": {"Sr": 1.41, "La": 1.56, "Se": -1.53}, "mean_basin_volumes_Å3": {"Sr": 18.6, "La": 23.7, "Se": 33.9}}, "structure": {"cell": {"a": 7.466, "b": 12.942, "c": 7.47, "beta": 109.52}, "sites": [["Sr", "2a", 0, 0, 0], ["La", "2d", 0, 0.5, 0.5], ["La", "4g", 0, 0.3335, 0], ["La", "4h", 0, 0.1659, 0.5], ["Se", "4i", 0.2499, 0, 0.7512], ["Se", "8j", 0.2501, 0.3334, 0.7494]], "relaxed_in": "r²SCAN+rVV10", "starting_structure": "a calculated one from the Alexandria database"}, "ground_state": {"method": "r²SCAN+rVV10", "program": "our DFT code", "energy_above_hull_meV_per_atom": 22, "magnetic_order": "none"}, "run_times": {"this_property": ["Our DFT code, r²SCAN+rVV10 single point with Bader charges (12 atoms, 288 k-points): 64 s on 16 vCPUs (AMD EPYC)."]}}